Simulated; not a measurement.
{"subject": "A step of wet etching: the Si–F bond of Si(OSiH₃)₃–F, attacked in water by water, helped by HF, with 3 further water molecules", "context": "The cluster is a free molecule that stands for one site of fluorinated SiO₂, with no lattice to hold it. The etchant is met in dilute HF. Clusters and etchants are crossed systematically, so this needn't be a workable etch, and one step's rate isn't a film's etch rate.", "cluster_smiles": "[SiH3]O[Si:1](O[SiH3])(O[SiH3])[F:2]", "etchant_smiles": "[OH2:3].F", "numbered_atoms": "1 is the centre, 2 leaves it, and 3 or an atom like it attacks. Protons on N, O, S and halogens are free to move, so the names are of the starting forms.", "total_charge": 0, "method": {"search": "A learned potential (OrbMol-v2), with a correction for the solvent that we fitted to DFT, searched at random for the complexes, intermediates and saddles, with protons passing directly or by way of the other molecules. It kept only paths on which the named etchant breaks the named bond, though a water may bind the centre too, and which leave the cluster's other bonds whole. So an attack by another of the molecules, on another bond or on a capping group may be faster. Most of that search ran on a quicker network that we taught to copy the potential, which then refined the lowest. All structures are closed shells, so no path by way of radicals, or of the solid's own electrons and holes, was searched.", "structures_and_vibrations": "B3LYP-D4 in PySCF, in a C-PCM continuum of water with SMD's radii (but at least 2 Å for metals), then converged the lowest candidates, followed each saddle downhill to both its ends by relaxations in short steps, and gave the vibrations, by differences of its forces. Its basis is def2-SVP on H to F, and def2-TZVP on heavier atoms without the main groups' f functions, with diffuse functions on N, chalcogens and halogens. Every structure, vibration and energy here is from DFT or beyond. ", "energies": "Final energies are single points by PySCF, in the def2-TZVPD basis with density fitting, in SMD's continuum of water at 25 °C, with SMD18's radii for Br and I and at least 2 Å for each metal. Elements past Kr have def2's scalar-relativistic core potentials, and there is no other relativity, no spin–orbit coupling and no counterpoise correction. The second continuum is C-PCM, with 1.2 times the van der Waals radii (1.32 Å for H, and at least 2.4 Å for metals) and no surface tensions. The values in a vacuum are on the same structures. There most ions with two or more negative charges don't bind their last electrons, which only the basis holds in. CCSD(T) is a composite estimate of its basis limit in a vacuum, with ωB97M-V's solvation energy added: Hartree–Fock in quadruple zeta, MP2's correlation extrapolated from triple and quadruple zeta (both by PySCF), and Psi4's DLPNO-CCSD(T) less its local MP2 in triple zeta, with its normal cut-offs, but for a tight one on pairs and looser ones on triples. The bases are jun-cc-pV(n+d)Z for H, B to F and Al to Cl, cc-pwCVnZ for the d block, and aug-cc-pwCVnZ less its highest diffuse shell for the heavier p block, with core potentials from Cu on. The d block's outer cores and the heavier p block's d shells are correlated, and other cores are frozen. On 14 small reactions of ours, the local approximation was 0.014 eV (0.6% of their mean size) from canonical CCSD(T) on average, and at most 0.04 eV (3%), and bound every complex a little too weakly.", "charges_and_bond_orders": "Charges, Wiberg's bond orders (both in intrinsic atomic orbitals) and frontier levels are ωB97M-V's in SMD. Atoms are numbered by their lines in that point's own structure, and angles are in degrees.", "free_energies": "A free energy adds to each method's energy the zero-point and thermal terms of a rigid rotor and harmonic oscillator, with Grimme's free-rotor entropy for soft modes, at 1 mol/L. Each state is the lowest arrangement that was found for it, with no symmetry number or entropy of conformers, so values are for one bond. Changes of conformer and of hydrogen bonds, the moves of protons away from an intermediate's centre or within the reactants' and products' complexes, and a metal's uptake of water are all taken to be fast.", "barriers_and_rates": "The barrier is the largest rise in free energy along the path, from the separate reactants, their complex, or any intermediate that is reached before that rise's top. B3LYP-D4, with estimated thermal terms, judges which minima off the path are so reached. But where such a minimum seemed deep enough to raise the barrier, and its way in lay within about 30 kJ/mol of that top, ωB97M-V at 25 °C settles it for all methods. Every method's barrier is along the path that is lowest by ωB97M-V, which needn't be its own lowest. Rates are Eyring's, with no tunnelling or recrossing. The continuum is that of pure water at 25 °C at every temperature, which is a rough stand-in for a hot or concentrated bath, and its own entropy is counted in the energy. Bringing molecules together costs a gas's entropy here, so a barrier from the separate reactants probably grows too fast with temperature, by roughly 15 kJ/mol in 100 K, and these rates give no reliable activation energy."}, "known_errors": "These calculations missed their check against measurements, in every method. On 31 measured rates of molecules in water, ωB97M-V's barriers are 13 kJ/mol (17%) off on average, which is over a hundredfold in rate. It orders 49 of 53 clearly different pairs of molecules' rates rightly, but its differences are about as far off as the measured ones are large. Against 19 etch rates of Si, Ge and their compounds, each taken as one site's barrier, it's 27 kJ/mol (30%) off, and orders only 16 of 21 clear pairs rightly, so it doesn't predict selectivities. Its 22 activation energies are 30 kJ/mol (51%) too low on average. No molecule tested an oxidation, fluoride's attack on Si, or any bond of Si or Ge but Si–O, and nothing tested HfO₂, ZrO₂, a low-k film or any III–V compound but AlN. Water's own path also runs in such a bath, so a barrier above water's doesn't mean that this etchant slows the step. In our own tests, three new searches in place of the one, with an earlier and less thorough way of following them up, moved 102 barriers by 4 kJ/mol (6%) on average, 13 of them by over 10, and by at most 26. Converging and vibrating the structures again in a triple-zeta basis on every atom moved 21 smaller cases' barriers by 1.2 kJ/mol (1.4%) on average, and by at most 4. The forces leave out the grid's response. Adding it, on a finer grid, moved 34 structures' free energies by 0.3 kJ/mol on average (0.4% of a typical barrier), and by at most 3.", "separate_reactants": {"about": "The zero of every level is the cluster alone at 1 mol/L, and the etchant together with its waters at 1 mol/L, each in the continuum.", "cluster": {"centre": "Si2", "centre's_charge": 2.02, "centre's_neighbours": [{"atoms": "Si2–F1", "group": "F, which leaves", "length_ang": 1.605, "bond_order": 0.63, "charge": -0.58, "hydrogen_bonds_accepted": 0}, {"atoms": "Si2–O3", "group": "O(Si)", "length_ang": 1.606, "bond_order": 0.75, "charge": -1.02, "hydrogen_bonds_accepted": 0, "angle_from_the_leaving_atom": 107}, {"atoms": "Si2–O5", "group": "O(Si)", "length_ang": 1.606, "bond_order": 0.75, "charge": -1.02, "hydrogen_bonds_accepted": 0, "angle_from_the_leaving_atom": 107}, {"atoms": "Si2–O7", "group": "O(Si)", "length_ang": 1.605, "bond_order": 0.75, "charge": -1.02, "hydrogen_bonds_accepted": 0, "angle_from_the_leaving_atom": 107}], "highest_filled_eV": -11.24, "lowest_empty_eV": 0.705}, "etchant_with_its_waters": {"molecules": "HF + 4 H₂O", "highest_filled_eV": -11.544, "imaginary_modes_counted_as_real_per_cm": ["13i"]}}, "mechanism": "associative: the centre takes a new group, and the bond breaks afterwards", "lowest_path_found": [{"point": "the reactants' complex", "molecules": "Si₄H₉O₃F + HF + 4 H₂O", "free_energy_at_25_C_kJ_per_mol": {"ωB97M-V": 24.8, "PBE0-D3(BJ)": 27.6, "r²SCAN-D4": 21.4, "LC-ωPBE-D3(BJ)": 26.9, "CCSD(T)": 32.1, "ωB97M-V in C-PCM": 37.5}, "energy_without_thermal_terms_by_ωB97M-V_kJ_per_mol": -40.3, "centre": "Si3", "centre's_charge": 2.0, "centre's_neighbours": [{"atoms": "Si3–F8", "group": "F, which leaves", "length_ang": 1.609, "bond_order": 0.62, "charge": -0.58, "hydrogen_bonds_accepted": 0}, {"atoms": "Si3–O2", "group": "O(Si)", "length_ang": 1.602, "bond_order": 0.76, "charge": -1.01, "hydrogen_bonds_accepted": 0, "angle_from_the_leaving_atom": 106}, {"atoms": "Si3–O4", "group": "O(Si)", "length_ang": 1.62, "bond_order": 0.73, "charge": -1.01, "hydrogen_bonds_accepted": 1, "angle_from_the_leaving_atom": 106}, {"atoms": "Si3–O6", "group": "O(Si)", "length_ang": 1.602, "bond_order": 0.76, "charge": -1.01, "hydrogen_bonds_accepted": 0, "angle_from_the_leaving_atom": 106}]}, {"point": "saddle 1", "what": "Between the two ends of its descents, Si3–O13 forms and H28 moves from O13 to O12.", "unstable_mode_per_cm": "424i", "that_mode_mostly_changes": ["O12–H28", "O13–H28"], "free_energy_at_25_C_kJ_per_mol": {"ωB97M-V": 63.0, "PBE0-D3(BJ)": 67.3, "r²SCAN-D4": 57.0, "LC-ωPBE-D3(BJ)": 64.7, "CCSD(T)": 75.1, "ωB97M-V in C-PCM": 73.8}, "energy_without_thermal_terms_by_ωB97M-V_kJ_per_mol": -2.0, "note": "By ωB97M-V, with the thermal terms, it lies under a neighbouring minimum, and so is no barrier from that side.", "centre": "Si3", "centre's_charge": 1.91, "centre's_neighbours": [{"atoms": "Si3–F8", "group": "F, which leaves", "length_ang": 1.709, "bond_order": 0.5, "charge": -0.61, "hydrogen_bonds_accepted": 0}, {"atoms": "Si3–O2", "group": "O(Si)", "length_ang": 1.646, "bond_order": 0.71, "charge": -1.01, "hydrogen_bonds_accepted": 0, "angle_from_the_leaving_atom": 94}, {"atoms": "Si3–O4", "group": "O(Si)", "length_ang": 1.647, "bond_order": 0.7, "charge": -1.02, "hydrogen_bonds_accepted": 0, "angle_from_the_leaving_atom": 94}, {"atoms": "Si3–O6", "group": "O(Si)", "length_ang": 1.645, "bond_order": 0.7, "charge": -1.02, "hydrogen_bonds_accepted": 0, "angle_from_the_leaving_atom": 94}, {"atoms": "Si3–O13", "group": "OH₂", "length_ang": 1.932, "bond_order": 0.37, "charge": -0.69, "hydrogen_bonds_accepted": 1, "angle_from_the_leaving_atom": 178}], "other_changing_bonds": [{"atoms": "O12–H28", "length_ang": 1.261, "bond_order": 0.37}, {"atoms": "O13–H28", "length_ang": 1.163, "bond_order": 0.46}]}, {"point": "intermediate 1", "what": "an adduct", "molecules": "Si₄H₁₀O₄F⁻ + HF + H₃O⁺ + 2 H₂O", "free_energy_at_25_C_kJ_per_mol": {"ωB97M-V": 68.2, "PBE0-D3(BJ)": 68.1, "r²SCAN-D4": 57.7, "LC-ωPBE-D3(BJ)": 67.7, "CCSD(T)": 83.0, "ωB97M-V in C-PCM": 81.2}, "energy_without_thermal_terms_by_ωB97M-V_kJ_per_mol": -13.0, "centre": "Si3", "centre's_charge": 1.9, "centre's_neighbours": [{"atoms": "Si3–F8", "group": "F, which leaves", "length_ang": 1.751, "bond_order": 0.47, "charge": -0.63, "hydrogen_bonds_accepted": 0}, {"atoms": "Si3–O2", "group": "O(Si)", "length_ang": 1.683, "bond_order": 0.64, "charge": -0.99, "hydrogen_bonds_accepted": 1, "angle_from_the_leaving_atom": 89}, {"atoms": "Si3–O4", "group": "O(Si)", "length_ang": 1.767, "bond_order": 0.52, "charge": -0.98, "hydrogen_bonds_accepted": 1, "angle_from_the_leaving_atom": 179}, {"atoms": "Si3–O6", "group": "O(Si)", "length_ang": 1.663, "bond_order": 0.67, "charge": -1.0, "hydrogen_bonds_accepted": 0, "angle_from_the_leaving_atom": 90}, {"atoms": "Si3–O9", "group": "OH", "length_ang": 1.682, "bond_order": 0.69, "charge": -0.87, "hydrogen_bonds_accepted": 1, "angle_from_the_leaving_atom": 89}], "imaginary_modes_counted_as_real_per_cm": ["6i"]}, {"point": "saddle 2", "what": "Between the two ends of its descents, Si3–F8 breaks.", "unstable_mode_per_cm": "128i", "that_mode_mostly_changes": ["Si3–F8"], "free_energy_at_25_C_kJ_per_mol": {"ωB97M-V": 81.2, "PBE0-D3(BJ)": 83.4, "r²SCAN-D4": 73.3, "LC-ωPBE-D3(BJ)": 82.5, "CCSD(T)": 98.3, "ωB97M-V in C-PCM": 94.4}, "energy_without_thermal_terms_by_ωB97M-V_kJ_per_mol": 2.8, "centre": "Si3", "centre's_charge": 1.9, "centre's_neighbours": [{"atoms": "Si3–F8", "group": "F, which leaves", "length_ang": 2.088, "bond_order": 0.26, "charge": -0.59, "hydrogen_bonds_accepted": 1}, {"atoms": "Si3–O2", "group": "O(Si)", "length_ang": 1.629, "bond_order": 0.72, "charge": -1.01, "hydrogen_bonds_accepted": 0, "angle_from_the_leaving_atom": 85}, {"atoms": "Si3–O4", "group": "O(Si)", "length_ang": 1.635, "bond_order": 0.72, "charge": -1.0, "hydrogen_bonds_accepted": 0, "angle_from_the_leaving_atom": 83}, {"atoms": "Si3–O6", "group": "O(Si)", "length_ang": 1.695, "bond_order": 0.6, "charge": -1.01, "hydrogen_bonds_accepted": 1, "angle_from_the_leaving_atom": 176}, {"atoms": "Si3–O11", "group": "OH", "length_ang": 1.672, "bond_order": 0.69, "charge": -0.85, "hydrogen_bonds_accepted": 1, "angle_from_the_leaving_atom": 82}]}, {"point": "the products' complex", "molecules": "Si₄H₁₀O₄ + 2 HF + 3 H₂O", "free_energy_at_25_C_kJ_per_mol": {"ωB97M-V": 46.9, "PBE0-D3(BJ)": 39.4, "r²SCAN-D4": 38.4, "LC-ωPBE-D3(BJ)": 42.5, "CCSD(T)": 55.8, "ωB97M-V in C-PCM": 50.8}, "energy_without_thermal_terms_by_ωB97M-V_kJ_per_mol": -13.7, "centre": "Si3", "centre's_charge": 1.95, "centre's_neighbours": [{"atoms": "Si3–F8", "group": "FH, which leaves", "length_ang": 3.691, "bond_order": 0, "charge": -0.57, "hydrogen_bonds_accepted": 1}, {"atoms": "Si3–O2", "group": "O(Si)", "length_ang": 1.612, "bond_order": 0.75, "charge": -1.01, "hydrogen_bonds_accepted": 0}, {"atoms": "Si3–O4", "group": "O(Si)", "length_ang": 1.636, "bond_order": 0.7, "charge": -1.01, "hydrogen_bonds_accepted": 1}, {"atoms": "Si3–O6", "group": "O(Si)", "length_ang": 1.616, "bond_order": 0.74, "charge": -1.01, "hydrogen_bonds_accepted": 0}, {"atoms": "Si3–O9", "group": "OH", "length_ang": 1.629, "bond_order": 0.75, "charge": -0.89, "hydrogen_bonds_accepted": 1}]}], "barrier": {"at_25_C_kJ_per_mol": {"ωB97M-V": 81.2, "PBE0-D3(BJ)": 83.4, "r²SCAN-D4": 73.3, "LC-ωPBE-D3(BJ)": 82.5, "CCSD(T)": 98.3, "ωB97M-V in C-PCM": 94.4}, "range_over_the_methods_kJ_per_mol": 25.0, "that_range_as_percent_of_ωB97M-V's_barrier": 31, "by_ωB97M-V_it_runs": "from the separate reactants to saddle 2", "its_parts_by_ωB97M-V_kJ_per_mol": {"energy_in_a_vacuum": 11.4, "the_continuum": -8.6, "zero_point_energy": 12.5, "thermal_enthalpy": -6.1, "minus_T_times_entropy": 72.0}, "the_same_rise_by_the_structures'_B3LYP-D4_kJ_per_mol": 84.5}, "rates": [{"celsius": 25, "barrier_by_ωB97M-V_kJ_per_mol": 81.2, "log10_of_the_rate_per_second_with_1_mol_per_L_of_etchant": {"ωB97M-V": -1.4, "PBE0-D3(BJ)": -1.8, "r²SCAN-D4": -0.1, "LC-ωPBE-D3(BJ)": -1.7, "CCSD(T)": -4.4, "ωB97M-V in C-PCM": -3.7}, "log10_of_the_dilute_rate_constant_from_the_separate_reactants_by_ωB97M-V_L_per_mol_s": -1.4}, {"celsius": 80, "barrier_by_ωB97M-V_kJ_per_mol": 94.1, "log10_of_the_rate_per_second_with_1_mol_per_L_of_etchant": {"ωB97M-V": -1.1, "PBE0-D3(BJ)": -1.4, "r²SCAN-D4": 0.1, "LC-ωPBE-D3(BJ)": -1.2, "CCSD(T)": -3.6, "ωB97M-V in C-PCM": -3.0}}], "another_path": {"mechanism": "associative: the centre takes a new group, and the bond breaks afterwards", "points": ["the reactants' complex", {"point": "saddle 3", "what": "Between the two ends of its descents, Si3–O9 forms.", "unstable_mode_per_cm": "117i", "that_mode_mostly_changes": ["Si3–O9"], "free_energy_at_25_C_kJ_per_mol": {"ωB97M-V": 53.8, "PBE0-D3(BJ)": 62.1, "r²SCAN-D4": 55.2, "LC-ωPBE-D3(BJ)": 60.1, "CCSD(T)": 63.7, "ωB97M-V in C-PCM": 59.9}, "energy_without_thermal_terms_by_ωB97M-V_kJ_per_mol": -18.6, "centre": "Si3", "centre's_charge": 1.95, "centre's_neighbours": [{"atoms": "Si3–F8", "group": "F, which leaves", "length_ang": 1.653, "bond_order": 0.56, "charge": -0.61, "hydrogen_bonds_accepted": 0}, {"atoms": "Si3–O2", "group": "O(Si)", "length_ang": 1.619, "bond_order": 0.75, "charge": -1.01, "hydrogen_bonds_accepted": 0, "angle_from_the_leaving_atom": 97}, {"atoms": "Si3–O4", "group": "O(Si)", "length_ang": 1.64, "bond_order": 0.69, "charge": -1.0, "hydrogen_bonds_accepted": 1, "angle_from_the_leaving_atom": 98}, {"atoms": "Si3–O6", "group": "O(Si)", "length_ang": 1.621, "bond_order": 0.73, "charge": -1.01, "hydrogen_bonds_accepted": 0, "angle_from_the_leaving_atom": 99}, {"atoms": "Si3–O9", "group": "OH₂", "length_ang": 2.287, "bond_order": 0.2, "charge": -0.74, "hydrogen_bonds_accepted": 0, "angle_from_the_leaving_atom": 179}]}, {"point": "intermediate 2", "what": "an adduct", "molecules": "Si₄H₁₁O₄F + HF + 3 H₂O", "free_energy_at_25_C_kJ_per_mol": {"ωB97M-V": 47.4, "PBE0-D3(BJ)": 52.8, "r²SCAN-D4": 44.4, "LC-ωPBE-D3(BJ)": 50.3, "CCSD(T)": 58.0, "ωB97M-V in C-PCM": 57.0}, "energy_without_thermal_terms_by_ωB97M-V_kJ_per_mol": -30.1, "centre": "Si3", "centre's_charge": 1.91, "centre's_neighbours": [{"atoms": "Si3–F8", "group": "F, which leaves", "length_ang": 1.724, "bond_order": 0.48, "charge": -0.61, "hydrogen_bonds_accepted": 0}, {"atoms": "Si3–O2", "group": "O(Si)", "length_ang": 1.671, "bond_order": 0.66, "charge": -1.0, "hydrogen_bonds_accepted": 1, "angle_from_the_leaving_atom": 92}, {"atoms": "Si3–O4", "group": "O(Si)", "length_ang": 1.648, "bond_order": 0.7, "charge": -1.01, "hydrogen_bonds_accepted": 0, "angle_from_the_leaving_atom": 92}, {"atoms": "Si3–O6", "group": "O(Si)", "length_ang": 1.648, "bond_order": 0.7, "charge": -1.02, "hydrogen_bonds_accepted": 0, "angle_from_the_leaving_atom": 92}, {"atoms": "Si3–O9", "group": "OH₂", "length_ang": 1.865, "bond_order": 0.42, "charge": -0.7, "hydrogen_bonds_accepted": 0, "angle_from_the_leaving_atom": 178}]}, {"point": "saddle 4", "what": "Between the two ends of its descents, Si3–F8 breaks, H24 moves from O9 to F10, H29 moves from O12 to F8 and H30 moves from O13 to O12.", "unstable_mode_per_cm": "181i", "that_mode_mostly_changes": ["Si3–F8", "F8–H29"], "free_energy_at_25_C_kJ_per_mol": {"ωB97M-V": 83.9, "PBE0-D3(BJ)": 88.5, "r²SCAN-D4": 77.2, "LC-ωPBE-D3(BJ)": 84.0, "CCSD(T)": 103.1, "ωB97M-V in C-PCM": 96.0}, "energy_without_thermal_terms_by_ωB97M-V_kJ_per_mol": 13.1, "centre": "Si3", "centre's_charge": 1.91, "centre's_neighbours": [{"atoms": "Si3–F8", "group": "F, which leaves", "length_ang": 2.155, "bond_order": 0.22, "charge": -0.59, "hydrogen_bonds_accepted": 1}, {"atoms": "Si3–O2", "group": "O(Si)", "length_ang": 1.63, "bond_order": 0.73, "charge": -1.01, "hydrogen_bonds_accepted": 0, "angle_from_the_leaving_atom": 82}, {"atoms": "Si3–O4", "group": "O(Si)", "length_ang": 1.622, "bond_order": 0.71, "charge": -1.01, "hydrogen_bonds_accepted": 0, "angle_from_the_leaving_atom": 82}, {"atoms": "Si3–O6", "group": "O(Si)", "length_ang": 1.632, "bond_order": 0.73, "charge": -1.01, "hydrogen_bonds_accepted": 0, "angle_from_the_leaving_atom": 82}, {"atoms": "Si3–O9", "group": "OH", "length_ang": 1.722, "bond_order": 0.58, "charge": -0.83, "hydrogen_bonds_accepted": 1, "angle_from_the_leaving_atom": 179}], "other_changing_bonds": [{"atoms": "F8–H29", "length_ang": 1.297, "bond_order": 0.27}, {"atoms": "O9–H24", "length_ang": 1.396, "bond_order": 0.26}, {"atoms": "F10–H24", "length_ang": 1.019, "bond_order": 0.55}, {"atoms": "O12–H29", "length_ang": 1.086, "bond_order": 0.55}, {"atoms": "O12–H30", "length_ang": 1.042, "bond_order": 0.62}, {"atoms": "O13–H30", "length_ang": 1.489, "bond_order": 0.21}]}, "the products' complex"], "barrier_at_25_C_kJ_per_mol": {"ωB97M-V": 83.9, "PBE0-D3(BJ)": 88.5, "r²SCAN-D4": 77.2, "LC-ωPBE-D3(BJ)": 84.0, "CCSD(T)": 103.1, "ωB97M-V in C-PCM": 96.0}}, "other_minima": [{"point": "intermediate 3", "what": "an adduct", "molecules": "Si₄H₉O₃F₂⁻ + H₃O⁺ + 3 H₂O", "free_energy_at_25_C_kJ_per_mol": {"ωB97M-V": 24.7, "PBE0-D3(BJ)": 32.0, "r²SCAN-D4": 18.4, "LC-ωPBE-D3(BJ)": 31.2, "CCSD(T)": 36.2, "ωB97M-V in C-PCM": 38.8}, "energy_without_thermal_terms_by_ωB97M-V_kJ_per_mol": -54.4, "centre": "Si3", "centre's_charge": 1.93, "centre's_neighbours": [{"atoms": "Si3–F8", "group": "F, which leaves", "length_ang": 1.704, "bond_order": 0.49, "charge": -0.61, "hydrogen_bonds_accepted": 1}, {"atoms": "Si3–O2", "group": "O(Si)", "length_ang": 1.675, "bond_order": 0.66, "charge": -1.0, "hydrogen_bonds_accepted": 1, "angle_from_the_leaving_atom": 90}, {"atoms": "Si3–O4", "group": "O(Si)", "length_ang": 1.658, "bond_order": 0.7, "charge": -1.01, "hydrogen_bonds_accepted": 0, "angle_from_the_leaving_atom": 90}, {"atoms": "Si3–O6", "group": "O(Si)", "length_ang": 1.675, "bond_order": 0.66, "charge": -1.0, "hydrogen_bonds_accepted": 1, "angle_from_the_leaving_atom": 90}, {"atoms": "Si3–F10", "group": "F", "length_ang": 1.752, "bond_order": 0.45, "charge": -0.62, "hydrogen_bonds_accepted": 0, "angle_from_the_leaving_atom": 179}], "imaginary_modes_counted_as_real_per_cm": ["5i"]}], "net_reaction": {"about": "That bond's reaction with the neutral reagent, between separate molecules in the continuum with no explicit water, each at 1 mol/L but for water, which is pure. Against eight measured equilibria, ωB97M-V's net reactions are 28 kJ/mol (109%) too favourable for the four in which HF replaces a borate's OH, and 6 (47%) off on average for the rest. Against the NBS tables (Wagman et al., J. Phys. Chem. Ref. Data 11, Suppl. 2, 1982), ωB97M-V in SMD hydrates a lone HF 14 kJ/mol (43%) too weakly, and a water 4 kJ/mol (16%) too strongly, which by itself makes the side with HF too high.", "smiles": "F[Si](O[SiH3])(O[SiH3])O[SiH3] + O >> F + O[Si](O[SiH3])(O[SiH3])O[SiH3]", "free_energy_at_25_C_kJ_per_mol": {"ωB97M-V": 32.2, "PBE0-D3(BJ)": 30.5, "r²SCAN-D4": 34.5, "LC-ωPBE-D3(BJ)": 30.3, "CCSD(T)": 33.7, "ωB97M-V in C-PCM": 30.3}, "energy_without_thermal_terms_by_ωB97M-V_kJ_per_mol": 39.8}, "other_saddles_or_held_points": {"about": "These are the structures' own B3LYP-D4 energies, with no thermal terms, above the reactants' complex. None is on the paths above.", "list": [{"between": ["the reactants' complex", "intermediate 3"], "is_a_saddle": true, "energy_kJ_per_mol": 16.1, "changing_bonds_ang": ["Si–F 2.12", "O–H 1.02", "F–H 1.48"]}, {"between": ["intermediate 2", "intermediate 1"], "is_a_saddle": true, "energy_kJ_per_mol": 37.9, "changing_bonds_ang": ["O–H 1.14", "O–H 1.29"]}]}, "starts_in_the_search": 9405, "series": ["Si–F, with OH or OSiH₃ on the centre, in which what changes is the number of OSiH₃ groups on the centre", "Si(OSiH₃)₃–F with each etchant"], "structures_ang": {"the separate cluster": ["F -1.086 2.367 -0.563", "Si -0.433 0.937 -0.238", "O 0.934 1.213 0.558", "Si 2.558 0.988 0.772", "O -1.490 0.125 0.658", "Si -1.911 -0.629 2.069", "O -0.168 0.209 -1.644", "Si -0.313 -1.086 -2.662", "H 3.202 2.317 0.859", "H 2.765 0.236 2.030", "H 3.104 0.226 -0.376", "H -2.403 -1.984 1.737", "H -2.980 0.158 2.723", "H -0.724 -0.715 2.952", "H 1.004 -1.755 -2.765", "H -0.735 -0.583 -3.988", "H -1.322 -2.026 -2.122"], "the reactants' complex": ["Si -0.988 2.419 -2.116", "O -1.599 0.905 -1.865", "Si -1.519 -0.640 -1.453", "O -1.584 -0.866 0.150", "Si -2.041 -0.125 1.570", "O -0.286 -1.442 -2.088", "Si 1.235 -1.524 -2.729", "F -2.846 -1.324 -2.053", "O 1.990 -0.839 1.101", "F 1.109 0.754 -0.411", "O 0.821 2.575 1.626", "O 0.311 -2.952 0.963", "O 1.614 0.587 3.354", "H -1.981 3.147 -2.941", "H -0.817 3.111 -0.822", "H 0.298 2.337 -2.841", "H -2.006 1.343 1.390", "H -3.413 -0.565 1.911", "H -1.091 -0.551 2.617", "H 1.215 -2.593 -3.754", "H 2.203 -1.874 -1.668", "H 1.591 -0.233 -3.357", "H 1.508 0.007 0.259", "H 1.268 1.361 2.842", "H -0.444 -2.465 0.585", "H -0.109 2.836 1.699", "H 0.860 2.014 0.822", "H 1.420 -1.655 1.083", "H 0.566 -3.589 0.278", "H 1.867 -0.421 1.997", "H 0.851 0.257 3.853"], "saddle 1": ["Si -1.394 2.685 -2.702", "O -0.405 1.590 -1.964", "Si -0.309 0.933 -0.458", "O 0.735 1.594 0.632", "Si 0.602 2.625 1.911", "O -0.991 -0.530 -0.138", "Si -2.344 -1.089 0.615", "F -1.654 1.810 0.130", "O 0.873 -3.732 -0.535", "F 0.497 -1.913 -2.706", "O 1.180 -0.877 2.953", "O 2.109 -1.598 0.539", "O 1.175 -0.108 -1.126", "H -1.330 4.001 -2.022", "H -0.911 2.830 -4.095", "H -2.796 2.204 -2.718", "H 1.946 2.728 2.526", "H 0.167 3.970 1.461", "H -0.359 2.108 2.914", "H -3.572 -0.613 -0.066", "H -2.294 -2.568 0.558", "H -2.365 -0.654 2.034", "H 1.426 -4.498 -0.755", "H 0.689 -3.298 -1.391", "H 0.761 -1.162 -2.122", "H 0.219 -0.740 2.983", "H 1.359 -1.512 3.664", "H 1.655 -0.781 -0.307", "H 1.704 -2.464 0.262", "H 1.746 -1.376 1.441", "H 1.880 0.435 -1.518"], "intermediate 1": ["Si -0.439 1.720 -2.279", "O 0.019 0.723 -1.029", "Si -0.698 -0.700 -0.486", "O 0.305 -0.699 0.968", "Si 1.455 -1.827 1.360", "O -0.038 -2.160 -0.935", "Si -0.142 -3.166 -2.233", "F -1.707 -0.717 -1.918", "O -2.084 -0.577 0.459", "F 1.876 2.813 1.895", "O 0.005 1.174 2.635", "O -2.370 1.722 1.937", "O 2.401 1.446 0.023", "H 0.451 2.903 -2.180", "H -0.236 1.079 -3.598", "H -1.845 2.158 -2.129", "H 0.869 -3.163 1.617", "H 2.522 -1.932 0.339", "H 2.064 -1.336 2.622", "H -1.508 -3.726 -2.374", "H 0.237 -2.469 -3.486", "H 0.811 -4.276 -1.990", "H -0.950 1.515 2.442", "H -2.894 -0.614 -0.072", "H 2.138 2.239 1.044", "H 0.669 1.888 2.413", "H 0.152 0.397 1.951", "H -3.034 1.630 2.638", "H -2.417 0.887 1.408", "H 2.852 1.933 -0.686", "H 1.534 1.135 -0.357"], "saddle 2": ["Si -0.896 -2.249 -1.160", "O -0.499 -0.900 -0.320", "Si -0.263 0.710 -0.249", "O -1.152 1.697 -1.200", "Si -1.242 2.174 -2.778", "O -1.079 0.992 1.210", "Si -2.215 2.110 1.631", "F 0.850 0.431 -1.993", "O -0.154 -0.719 3.175", "F 2.371 -1.344 -1.952", "O 1.221 1.229 0.321", "O 2.165 -0.429 2.137", "O 2.754 -2.343 0.565", "H -2.299 -2.617 -0.845", "H 0.001 -3.350 -0.738", "H -0.771 -2.032 -2.621", "H -2.416 3.076 -2.863", "H -1.458 1.020 -3.680", "H -0.033 2.926 -3.186", "H -1.741 3.489 1.361", "H -2.454 1.952 3.085", "H -3.489 1.884 0.904", "H -0.611 -0.152 2.507", "H 1.289 -0.646 2.637", "H 1.708 -0.565 -1.987", "H -0.538 -1.603 3.070", "H 1.903 1.294 -0.366", "H 1.896 0.296 1.489", "H 2.403 -1.242 1.538", "H 2.615 -2.006 -0.349", "H 2.135 -3.085 0.657"], "the products' complex": ["Si 3.104 0.351 0.018", "O 1.621 0.772 0.605", "Si 0.031 0.970 0.426", "O -0.422 0.594 -1.101", "Si -1.168 1.321 -2.400", "O -0.382 2.506 0.711", "Si 0.040 4.066 1.043", "F -3.020 -1.066 0.835", "O -0.692 -0.044 1.477", "F 1.785 -2.985 0.413", "O 0.839 -2.064 2.434", "O -2.399 -2.836 -0.626", "O 0.000 -2.224 -1.534", "H 2.948 -0.376 -1.262", "H 3.892 1.587 -0.200", "H 3.779 -0.503 1.019", "H -0.384 2.505 -2.821", "H -1.210 0.314 -3.481", "H -2.538 1.731 -2.017", "H -0.455 4.930 -0.052", "H 1.515 4.172 1.147", "H -0.588 4.464 2.324", "H 0.234 -1.330 2.153", "H -1.601 -0.386 1.278", "H 0.672 -2.508 -0.879", "H 1.385 -2.615 1.279", "H 0.279 -2.710 2.893", "H -2.766 -1.851 0.169", "H -2.995 -2.898 -1.390", "H -0.022 -1.251 -1.464", "H -1.483 -2.636 -0.997"], "saddle 3": ["Si 3.080 -1.313 1.193", "O 2.186 -1.444 -0.190", "Si 0.720 -1.162 -0.817", "O 0.403 0.341 -1.391", "Si 1.185 1.459 -2.338", "O -0.566 -1.997 -0.290", "Si -1.814 -2.925 -0.838", "F 0.958 -1.926 -2.264", "O 0.402 -0.141 1.204", "F -1.468 3.473 0.252", "O 1.003 2.517 1.071", "O -2.132 1.290 -0.511", "O -2.343 -0.146 1.806", "H 2.460 -2.072 2.302", "H 3.267 0.104 1.576", "H 4.402 -1.907 0.878", "H 1.195 1.001 -3.747", "H 2.576 1.627 -1.860", "H 0.433 2.725 -2.223", "H -1.351 -4.313 -1.068", "H -2.862 -2.912 0.208", "H -2.353 -2.362 -2.099", "H 0.613 0.827 1.184", "H -0.540 -0.199 1.473", "H -1.778 2.547 -0.080", "H 1.255 2.902 1.924", "H 0.170 2.970 0.825", "H -2.307 0.753 0.301", "H -1.306 0.914 -0.883", "H -2.653 0.349 2.581", "H -2.837 -0.981 1.819"], "intermediate 2": ["Si 0.514 1.441 -2.390", "O 0.152 0.472 -1.086", "Si 0.221 0.805 0.550", "O 1.701 0.775 1.275", "Si 2.878 1.885 1.595", "O -1.193 0.967 1.380", "Si -2.243 2.202 1.687", "F 0.326 2.499 0.251", "O 0.105 -1.017 0.932", "F 0.331 -3.416 -2.332", "O 1.867 -2.522 -0.256", "O -2.306 -2.160 0.607", "O -1.313 -1.723 -1.923", "H 0.484 0.546 -3.570", "H -0.495 2.510 -2.562", "H 1.865 2.028 -2.245", "H 3.975 1.161 2.279", "H 3.398 2.488 0.344", "H 2.371 2.956 2.487", "H -3.390 1.615 2.420", "H -2.728 2.811 0.426", "H -1.607 3.244 2.529", "H 0.786 -1.624 0.490", "H -0.791 -1.442 0.858", "H -0.400 -2.694 -2.168", "H 1.408 -2.950 -1.012", "H 2.192 -3.249 0.296", "H -3.065 -1.645 0.927", "H -2.429 -3.055 0.963", "H -0.795 -0.933 -1.638", "H -1.816 -1.974 -1.113"], "saddle 4": ["Si -3.226 -1.709 -1.179", "O -1.654 -1.429 -1.604", "Si -0.307 -0.796 -0.940", "O -0.175 0.810 -0.753", "Si -0.027 2.303 -1.411", "O 0.555 -1.740 0.074", "Si 0.493 -2.271 1.636", "F -1.589 -0.604 0.781", "O 0.715 -0.905 -2.321", "F 2.888 0.110 -2.054", "O 3.075 0.690 0.665", "O -1.246 1.328 2.133", "O 1.199 1.976 2.130", "H -3.863 -2.300 -2.382", "H -3.933 -0.453 -0.842", "H -3.331 -2.681 -0.067", "H -0.270 2.252 -2.873", "H -1.024 3.197 -0.775", "H 1.334 2.828 -1.153", "H 0.539 -1.149 2.601", "H -0.699 -3.114 1.880", "H 1.707 -3.103 1.823", "H 0.764 -1.768 -2.761", "H 1.987 -0.341 -2.205", "H 1.319 2.912 1.905", "H 2.993 0.489 -0.290", "H 3.357 -0.142 1.074", "H -1.760 2.071 1.771", "H -1.410 0.462 1.498", "H -0.240 1.596 2.096", "H 1.828 1.478 1.543"], "intermediate 3": ["Si -0.031 -0.365 -3.148", "O -0.009 0.181 -1.578", "Si 0.827 -0.391 -0.244", "O 2.423 -0.002 -0.019", "Si 3.853 -0.694 -0.457", "O 0.018 -1.377 0.842", "Si -0.067 -3.033 0.943", "F 0.353 0.979 0.651", "O -2.563 2.084 1.386", "F 1.298 -1.807 -1.162", "O -1.862 -0.124 2.457", "O -2.324 1.635 -1.118", "O -0.347 3.378 1.702", "H -0.825 0.633 -3.904", "H 1.336 -0.426 -3.712", "H -0.691 -1.686 -3.258", "H 4.928 0.170 0.089", "H 3.996 -2.055 0.116", "H 3.997 -0.761 -1.931", "H -0.872 -3.314 2.156", "H 1.277 -3.632 1.103", "H -0.751 -3.617 -0.233", "H -2.510 1.924 0.367", "H -1.765 2.683 1.595", "H -1.175 -0.537 1.880", "H -2.340 1.177 1.825", "H -2.564 -0.787 2.545", "H -2.266 2.453 -1.636", "H -1.456 1.181 -1.244", "H -0.049 3.519 2.614", "H 0.164 2.609 1.374"]}, "run_times": ["search by a learned potential (OrbMol-v2) plus a model of solvation (31 atoms): 966 s on 32 vCPUs (AMD EPYC).", "convergence of saddles, with the descents to their ends, by B3LYP-D4 in C-PCM water, in PySCF, 6 runs (31 atoms): 782 to 950 s each on 16 vCPUs (AMD EPYC).", "relaxation of the lowest candidates by B3LYP-D4 in C-PCM water, in PySCF, 5 runs (31 atoms): 576 to 1,079 s each on 16 vCPUs (AMD EPYC, Intel Xeon).", "vibrations by B3LYP-D4 in C-PCM water, in PySCF, 9 runs (31 atoms): 813 to 1,320 s each on 32 vCPUs (AMD EPYC, Intel Xeon).", "search by a learned potential (OrbMol-v2) plus a model of solvation, 3 runs (14 to 18 atoms): 192 to 386 s each on 16 vCPUs (AMD EPYC).", "relaxation of the lowest candidates by B3LYP-D4 in C-PCM water, in PySCF, 2 runs (17 to 18 atoms): 213 to 395 s each on 8 vCPUs (AMD EPYC).", "vibrations by B3LYP-D4 in C-PCM water, in PySCF, 2 runs (17 to 18 atoms): 227 to 315 s each on 16 vCPUs (AMD EPYC).", "relaxation of the lowest candidates by B3LYP-D4 in C-PCM water, in PySCF, 3 runs (2 to 14 atoms): 12 to 144 s each on 4 vCPUs (AMD EPYC).", "vibrations by B3LYP-D4 in C-PCM water, in PySCF, 3 runs (2 to 14 atoms): 7 to 233 s each on 4 vCPUs (AMD EPYC).", "search by a learned potential (OrbMol-v2) plus a model of solvation, 2 runs (2 to 3 atoms): 10 to 11 s each on 4 vCPUs (AMD EPYC).", "def2-TZVPD single points in PySCF, in four functionals in SMD water, and in ωB97M-V also in C-PCM and a vacuum, 9 runs (31 atoms): 741 to 964 s each on 8 vCPUs (AMD EPYC, Intel Xeon).", "def2-TZVPD single points in PySCF, in four functionals in SMD water, and in ωB97M-V also in C-PCM and a vacuum, 5 runs (2 to 18 atoms): 11 to 286 s each on 4 vCPUs (AMD EPYC)."]}